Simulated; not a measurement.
{"material": "amorphous Ti₆₇Nb₂₇Ta₆ oxide", "nominal_atomic_percent": {"Nb": 8.53, "O": 68.4, "Ta": 1.9, "Ti": 21.17}, "how_its_cells_were_made": "The learned potential PET-MAD-S 1.6 cooled 6 melts of about 99 atoms (starting temperature 3200 to 3700 K) at 70 to 81 K/ps, with its pressure corrected to DFT's, to 45% of their starting temperature, and then to 300 K in a few ps. VASP, in r²SCAN+rVV10 without spin, then relaxed each glass's atoms and volume at 0 K. Springs kept the hot anions from pairing. So fast a quench leaves more disorder than a real glass has, and the composition may really crystallise or unmix.", "cell": "Number 3 of 6. One cell's values scatter about the glass's.", "atoms_in_the_cell": {"Nb": 9, "O": 67, "Ta": 1, "Ti": 21}, "structure": {"method": "A learned potential's quench, last relaxed in r²SCAN+rVV10 by our DFT code.", "cubic_cell_side_angstrom": 10.675, "positions_angstrom": {"Nb": [[3.47, 2.18, 0.78], [1.87, 4.5, 3.22], [8.33, 2.8, 3.53], [0.06, 7.71, 8.86], [4.31, 4.23, 8.93], [6.57, 6.11, 0.66], [10.65, 5.44, 6.58], [4.26, 9.61, 7.45], [6.74, 9.52, 10.35]], "O": [[3.47, 5.77, 8.35], [5.61, 5.16, 9.87], [0.88, 8.48, 1.75], [7.41, 8.61, 8.79], [5.48, 3.21, 7.74], [0.38, 0.22, 0.62], [8.64, 4.55, 2.92], [4.51, 3.62, 5.05], [7.33, 1.32, 7.55], [3.5, 3.73, 2.59], [2.93, 4.01, 10.35], [9.6, 8.2, 7.25], [8.18, 5.53, 10.55], [10.59, 9.83, 8.74], [7.33, 1.94, 5.15], [1.46, 5.29, 4.98], [6.79, 6.73, 6.81], [7.64, 2.84, 9.88], [6.36, 9.74, 1.64], [9.23, 9.39, 2.51], [8.29, 10.05, 6.27], [4.13, 6.65, 5.7], [5.98, 7.75, 0.13], [10.38, 3.81, 10.05], [2.88, 0.58, 0.16], [6.45, 5.48, 4.33], [2.9, 6.38, 3.34], [3.17, 0.09, 8.4], [1.28, 6.18, 9.69], [4.39, 8.3, 8.74], [7.77, 7.83, 4.7], [8.45, 3.95, 7.58], [5.47, 8.12, 3.65], [1.2, 6.94, 6.77], [9.32, 1.71, 2.38], [0.84, 2.99, 3.46], [1.24, 0.11, 6.78], [8.41, 10.2, 0.04], [3.28, 6.97, 0.61], [1.19, 0.33, 3.34], [9.97, 1.37, 7.04], [4.5, 1.31, 2.08], [9.42, 3.07, 5.01], [5.49, 5.29, 1.89], [6.46, 2.96, 2.97], [3.65, 9.27, 1.97], [1.54, 2.62, 1.08], [10.15, 6.99, 3.55], [2.48, 1.7, 5.6], [9.21, 5.64, 5.47], [7.62, 7.07, 2.22], [1.01, 5.24, 1.73], [1.96, 8.51, 4.06], [0.51, 3.72, 7.0], [9.81, 7.89, 10.4], [5.95, 9.14, 6.44], [2.97, 8.99, 6.26], [3.78, 10.55, 4.31], [4.82, 2.52, 10.12], [2.99, 3.04, 7.65], [9.9, 5.94, 8.29], [1.13, 1.65, 8.97], [0.04, 9.57, 5.13], [1.82, 8.56, 9.35], [4.98, 0.77, 6.55], [6.52, 10.42, 4.03], [5.82, 0.16, 9.46]], "Ta": [[2.02, 10.43, 5.0]], "Ti": [[1.19, 4.61, 0.01], [5.88, 6.98, 5.22], [4.12, 2.45, 6.32], [0.49, 1.56, 2.18], [0.0, 8.65, 3.46], [10.11, 10.11, 6.88], [1.62, 0.03, 9.5], [1.31, 2.07, 7.2], [7.09, 8.68, 3.12], [2.62, 7.83, 2.13], [5.29, 4.19, 3.41], [8.5, 6.18, 3.81], [9.95, 9.48, 0.79], [8.77, 4.25, 9.39], [3.06, 7.17, 9.54], [6.39, 1.96, 8.95], [7.68, 8.28, 7.06], [6.7, 0.25, 5.78], [8.58, 2.47, 6.59], [4.83, 10.35, 2.84], [2.46, 7.0, 5.22]]}}, "density": {"method": "The volume that VASP's r²SCAN+rVV10 gave after the learned potential's quench.", "known_error": "It was 4% from the measured density (root mean square) in 45 oxide glasses and dense films.", "g_per_cm3": 4.22}, "thermal_conductivity": {"method": "Calculated by the harmonic theory of Allen and Feldman, in r²SCAN+rVV10 without spin, by our plane-wave PAW DFT code. That relaxed the cell's atoms again at its volume, to 0.003 eV/Å, and found its force constants by perturbation theory, at 500 eV and Γ. They were interpolated to 4×4×4 wavevectors, with the long-ranged forces of the Born charges. A mode's diffusivity sums its couplings to the others by the heat flux, and we gave that sum's delta function a Gaussian's standard deviation of 1.2 meV, which is four spacings of the lower half of the modes. The modes have Bose–Einstein statistics, and the structure is frozen at every temperature. Anharmonicity, the long free paths of sound waves, any electrons' heat and a film's interfaces are left out.", "known_error": "It usually reads low, and it failed its check on films. For about 55 bulk oxide glasses at room temperature, it gave a median 0.8 of the measured value, and 0.65 to 1.1 for eight in ten. About a quarter of those were measured as diffusivities, which we multiplied by our own heat capacities. For 19 oxide and nitride films the median was 0.8 too, but that range was 0.5 to 1.6, and it predicted the changes between one laboratory's films no better than assuming none. In–Zn and In–Ga–Zn oxides read 0.45 to 0.75, and no oxide of Hf or Zr could be checked. Other temperatures are nearly unchecked, and the cold values can be much lower still, as Si₃N₄'s was at 100 K.", "at_300_k_w_per_m_k": 0.935, "along_x_y_and_z_at_300_k_w_per_m_k": [0.963, 0.937, 0.904], "by_temperature_w_per_m_k": {"100 K": 0.436, "150 K": 0.623, "200 K": 0.76, "250 K": 0.861, "300 K": 0.935, "400 K": 1.03, "500 K": 1.09, "600 K": 1.12}}, "dielectric_response": {"method": "Perturbation theory in r²SCAN+rVV10 by our DFT code, on a shifted 2×2×2 mesh, with the ions' part from the harmonic modes at Γ. One soft mode can dominate that part in a cell.", "known_error": "These weren't themselves checked against measurements. In 356 oxide cells both constants were a median 2% above those of a method in VASP, whose static constant erred by about 25% against measured oxides. That one was 1.6 to 1.8 times too high for five of nine films with much La or Zr, and only 0.4 to 0.6 of the four highest measured constants, those of Nb₂O₅, SrTa₂O₆, LaLuO₃ and a bismuth borate.", "electronic_dielectric_constant": 5.14, "static_dielectric_constant": 27.8, "mean_born_charges_e": {"Nb": 6.3, "O": -2.61, "Ta": 6.62, "Ti": 5.3}}, "run_times": ["r²SCAN+rVV10 relaxation, perturbation theory with a field and Allen–Feldman sums in our DFT code (98 atoms): 490 s on 16 vCPUs (AMD EPYC)."]}